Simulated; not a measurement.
{"formula": "CaVF5", "space_group": "P2_1/c", "property": "refractive index and optical absorption", "method": {"name": "r²SCAN+U by independent particles, moved to HSE06's gap, without excitons, local fields, phonons or spin–orbit coupling", "program": "dft", "known_error": "We have no test on magnets, and in our tests on 54 other crystals with direct gaps over 1.2 eV, it missed the refractive index measured below the gap by 3% on average."}, "notes": ["In a magnet one shift for all transitions is crude, and those within an ion's own shell, which colour many such crystals, are missing.", "The onsets share the error of HSE06's gap. In our tests on 44 magnetic insulators of 3d metals, HSE06 missed the measured gap, mostly an edge of absorption, by 0.7 eV on average, and was usually too wide.", "Coordinates of k are in the reciprocal axes of the conventional cell.", "The remaining notes are on the crystal's structure and ground state.", "In our tests on five chlorides and bromides, the gap in r²SCAN with a U was up to 1.5 eV too narrow. We have tested no fluoride, whose gap may be several eV too narrow.", "r²SCAN+U can choose the wrong magnetic order, or give one to a crystal that really has none."], "caution": "Some of these results are doubtful; see the notes after them.", "structure": {"cell": {"a": 5.447, "b": 10.133, "c": 7.644, "beta": 110.15}, "sites": [["Ca", "4e", 0.0357, 0.0208, 0.2569], ["V", "4e", 0.3892, 0.2467, 0.5995], ["F", "4e", 0.0984, 0.1219, 0.5562], ["F", "4e", 0.1395, 0.1128, 0.0002], ["F", "4e", 0.3258, 0.6396, 0.3627], ["F", "4e", 0.3553, 0.1934, 0.3403], ["F", "4e", 0.389, 0.6023, 0.803]], "relaxed_in": "r²SCAN+U (U = 1 eV on V)", "starting_structure": "a calculated one from the Alexandria database"}, "values": {"refractive_index_at_long_wavelengths": 1.47, "electronic_permittivity": 2.17, "refractive_index_at_589_nm": 1.48, "refractive_index_at_589_nm_by_polarisation": {"along c": 1.45, "perpendicular to the bc plane": 1.5, "along b": 1.5}, "birefringence_at_long_wavelengths": 0.045, "birefringence_at_589_nm": 0.048, "abbe_number": 69, "onset_of_direct_absorption_at_1_per_μm_eV": 5.86, "onset_above_band_gap_eV": 2.08, "onset_of_direct_absorption_at_10_per_μm_eV": 7.16, "direct_absorption_at_589_nm_per_μm": 0, "efficiency_of_an_ideal_solar_cell_0.5_μm_thick_by_direct_absorption_percent": 0.1}, "ground_state": {"method": "r²SCAN+U", "program": "dft", "energy_above_hull_meV_per_atom": 0, "magnetic_order": "antiferromagnetic"}, "notes_on_the_results": {"notes": ["Every transition is moved up by 1.77 eV, which makes the least direct gap 3.78 eV, as in HSE06. That is also its band gap.", "The transition across r²SCAN+U's least direct gap, at the zone-boundary point k = (0.5, 0, 0), is forbidden or nearly so: its Kane energy 2|p|²/m is under 0.01 eV. No transition at that point up to 3.0 eV higher has a mean Kane energy of 1 eV.", "Direct absorption that is under 1 per μm, but can still matter in a thick piece, begins at the least direct gap of 3.78 eV.", "Some polarisation reaches 1 per μm at 5.07 eV, but from 5.09 to 5.84 eV none does, and only at 7.08 eV do they all. The first polarisation lies nearly perpendicular to the ab plane and the last nearly perpendicular to the bc plane, 77° apart. In between, the strongest absorption falls back to 0.00 per μm, at 5.30 eV.", "Up to 11 eV, the mean ε₂, smoothed by 0.1 eV, has peaks of 0.18 at 6.4 eV, 0.92 at 7.7 eV, 0.90 at 9.0 eV and 2.1 at 10.4 eV.", "A weaker band lies below the main absorption, and the onset at 1 per μm may be either's."]}, "run_times": {"this_property": ["HSE06 single point with band energies (28 atoms, 24 k-points, bands at 6 k-points, spin-polarised): 2.0 min on 16 vCPUs (AMD EPYC).", "r²SCAN+U single point with independent-particle optics (28 atoms, 108 k-points, 241 bands, k·p interpolation between the k-points, spin-polarised): 3.1 min on 16 vCPUs (AMD EPYC).", "r²SCAN+U single point with independent-particle optics (28 atoms, 108 k-points, 1 k-point for the optics, 80 empty bands, spin-polarised): 2.0 min on 16 vCPUs (AMD EPYC).", "Together these used 1.9 vCPU-hours."]}}